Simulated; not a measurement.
{"formula": "ZrCrAs", "space_group": "P-62m", "property": "magnetocrystalline anisotropy and orbital moments", "method": {"name": "r²SCAN with spin–orbit coupling, in the projected form, by second variation, summed by tetrahedra, without the spins' canting", "program": "dft", "known_error": "On 20 ferromagnetic metals in our tests, given their measured structures and orders, it had the measured easy direction for 16 and the anisotropy constant within a factor of two for 10, but another order can reverse its sign. r²SCAN has no unique form for spins that can tilt. On 60 random magnets with small cells, in the DFT code but with smearing, older PAW data and coarser k-meshes, the spin–orbit part in its multicollinear form, which we trust less, differed from the projected form's by a median of 21%, and had the other sign for 6."}, "notes": ["The anisotropy is for 0 K, and includes the dipolar energy. We haven't tested the orbital moments against measurements.", "An element's sites are numbered as they come in the structure.", "The remaining notes are on the crystal's structure and ground state.", "r²SCAN puts the magnetic metals Cr, Fe and Co too low in energy beside many of their compounds, so one that has been made can seem unstable, most of all where that element is among its competing phases.", "r²SCAN can give a metal moments that are too large, or that the real one lacks, and can choose the wrong order.", "r²SCAN's large moments on Cr made several metals' volumes over 5% too large in our tests."], "caution": "Some of these results are doubtful; see the notes after them.", "structure": {"cell": {"a": 6.783, "c": 3.795}, "sites": [["Zr", "3f", 0.4124, 0, 0], ["Cr", "3g", 0.7536, 0, 0.5], ["As", "1a", 0, 0, 0], ["As", "2d", "1/3", "2/3", 0.5]], "relaxed_in": "r²SCAN", "starting_structure": "a guess, made by putting other elements into a known structure and scaling its cell"}, "values": {"anisotropy_constant_MJ_per_m3": -0.039, "anisotropy_energy_meV_per_magnetic_atom": -0.012, "easy_plane_at_right_angles_to": "c", "direction_is_clear_of_the_k_point_error": false, "spin_magnetisation_T": 0.58, "orbital_moments_μB": {"spins along c": {"Zr": -0.01, "Cr": -0.01, "As1": 0.003}, "spins along a": {"Zr": -0.011, "Cr": -0.008, "As1": 0.0}}}, "ground_state": {"method": "r²SCAN", "program": "dft", "energy_above_hull_meV_per_atom": 141, "magnetic_order": "ferromagnetic"}, "notes_on_the_results": {"notes": ["Spin–orbit coupling is added to the collinear state by second variation. In r²SCAN the spin moments within atomic spheres are Zr −0.31, Cr 2.81, As1 −0.07 μB. The magnetic atoms are taken to be those of Cr.", "The spins come out lying in the plane at right angles to c. Along c they cost 0.0121 meV per magnetic atom more, so K = −0.0385 MJ/m³, to within about 0.0193 from the k-points and how they are summed. K is too near its error, so which direction is easier isn't settled.", "In meV per magnetic atom, the energy along a less that along c is made of +0.0011 from spin–orbit coupling in second variation with smearing, +0.0005 from removing the smearing and −0.0138 from the dipolar fields between the atoms (without a sample's shape). Half the change in each element's spin–orbit energy is Zr −0.0399, Cr +0.0215, As +0.0199. That splits what two elements cause together equally between them, and would add up to the first part if second order were exact.", "Orbital moments are means over a site's atoms, projected on orthogonalised (Löwdin) atomic orbitals, in second variation, and positive where parallel to the atom's spin.", "The anisotropy field 2|K|/M would be 0.167 T, but no field, magnetic hardness or energy product is given as a value, since K's sign isn't settled.", "The elements' parts nearly cancel, so second variation may be far off a self-consistent result.", "The dipolar part is summed over the spin density of the run without spin–orbit coupling. It leaves out each atom's field on itself, taking an atom to be all the points that lie nearest to it. With touching spheres as the atoms, it would be −0.0144 meV per magnetic atom, in place of −0.0138.", "In its projected form, r²SCAN sees the spin density only along the direction that is being tested, so a tilt of the spins away from that direction has no exchange field. Symmetry lets the spins cant when they lie along some of these directions. The projected form leaves out the energy of that canting, which can exceed the whole anisotropy, and reverse its sign.", "The finest k-mesh has 2,880 points. The directions' energies are summed on it by tetrahedra, which have no smearing but converge more slowly with the k-mesh. The density, the spin and orbital moments and the elements' shares have a Gaussian smearing of 0.1 eV. The PAW data and the cutoff, of 528 eV, are the defaults of the DFT code."]}, "run_times": {"this_property": ["r²SCAN single point (9 atoms, 360 k-points, spin-polarised): 26 s on 4 vCPUs (Intel Xeon).", "NumPy and SciPy, dipolar sum over the spin density: 5 s on 4 vCPUs (Intel Xeon).", "r²SCAN single point with force-theorem magnetic anisotropy, continued from the converged state (9 atoms, 360 k-points, 2,880-point k-mesh for the non-self-consistent bands, spin-polarised): 3.5 min on 4 vCPUs (Intel Xeon).", "Together these used 16 vCPU-minutes."]}}